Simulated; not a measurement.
{"formula": "Hf2Ti3Cu2", "space_group": "R3m", "property": "magnetic moments under pressure", "method": {"name": "r²SCAN, from cells of slightly less and more volume with the shape and atoms relaxed, at 0 K", "program": "dft", "known_error": "In our tests of r²SCAN on three strongly magnetic metals, the net moment's fall with pressure was within 12% of the measured one in two of them, but three times too small in YFe₂, and in 29 crystals whose d ln m/d ln V was 1 or more, another meta-GGA found no magnetic order in half, and typically differed by a factor of two in the rest."}, "notes": ["The values leave out spin–orbit coupling.", "The remaining notes are on the crystal's structure and ground state.", "r²SCAN can give a metal moments that are too large, or that the real one lacks, and can choose the wrong order."], "structure": {"cell": {"a": 4.558, "c": 19.807}, "sites": [["Hf", "3a", 0, 0, 0], ["Hf", "3a", 0, 0, 0.4317], ["Ti", "3a", 0, 0, 0.1671], ["Ti", "3a", 0, 0, 0.5775], ["Ti", "3a", 0, 0, 0.8485], ["Cu", "3a", 0, 0, 0.2938], ["Cu", "3a", 0, 0, 0.7159]], "relaxed_in": "r²SCAN", "starting_structure": "a calculated one from the Open Quantum Materials Database"}, "values": {"log_moment_slope_with_log_volume": 1.13, "hydrostatic_bulk_modulus_GPa": 124}, "ground_state": {"method": "r²SCAN", "program": "dft", "energy_above_hull_meV_per_atom": 87, "magnetic_order": "antiferromagnetic"}, "notes_on_the_results": {"notes": ["With 2% less and more volume (steps of 0.02 in ln V), and the shape and atoms relaxed, in the same magnetic order, the pressure changes by +2.57 and −2.38 GPa, which is a bulk modulus of 124 GPa. Each 1% of volume changes a by 0.33% and c by 0.35%.", "The integral of the spin density's size, which is 0.35 μB per atom, changes by −2.25% when squeezed and by +2.28% when stretched, so d ln m/d ln V is 1.13."]}, "run_times": {"this_property": ["r²SCAN relaxation in a fixed cell, 7 runs (14 atoms, 432 k-points, spin-polarised): from 29 s (2 steps) to 2.3 min (4 steps) on 16 vCPUs, summing to 10 min."]}}